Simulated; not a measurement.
{"formula": "Ta4FeSi", "space_group": "P4/mcc", "property": "magnetic moments under pressure", "method": {"name": "r²SCAN, from cells of slightly less and more volume with the shape and atoms relaxed, at 0 K", "program": "dft", "known_error": "In our tests of r²SCAN on three strongly magnetic metals, the net moment's fall with pressure was within 12% of the measured one in two of them, but three times too small in YFe₂, and in 29 crystals whose d ln m/d ln V was 1 or more, another meta-GGA found no magnetic order in half, and typically differed by a factor of two in the rest."}, "notes": ["The values leave out spin–orbit coupling.", "The remaining notes are on the crystal's structure and ground state.", "r²SCAN puts the magnetic metals Cr, Fe and Co too low in energy beside many of their compounds, so one that has been made can seem unstable, most of all where that element is among its competing phases.", "r²SCAN can give a metal moments that are too large, or that the real one lacks, and can choose the wrong order."], "structure": {"cell": {"a": 6.223, "c": 4.95}, "sites": [["Ta", "8m", 0.154, 0.333, 0], ["Fe", "2a", 0, 0, 0.25], ["Si", "2c", 0.5, 0.5, 0.25]], "relaxed_in": "r²SCAN", "starting_structure": "a calculated one, made by putting other elements into a structure from the Materials Project or the Crystallography Open Database and relaxing it with the learned potential PET-OMat"}, "values": {"log_moment_slope_with_log_volume": 2.36, "hydrostatic_bulk_modulus_GPa": 219}, "ground_state": {"method": "r²SCAN", "program": "dft", "energy_above_hull_meV_per_atom": 43, "magnetic_order": "antiferromagnetic"}, "notes_on_the_results": {"notes": ["With 2% less and more volume (steps of 0.02 in ln V), and the shape and atoms relaxed, in the same magnetic order, the pressure changes by +4.56 and −4.21 GPa, which is a bulk modulus of 219 GPa. Each 1% of volume changes a by 0.34% and c by 0.32%.", "The integral of the spin density's size, which is 0.34 μB per atom, changes by −4.68% when squeezed and by +4.74% when stretched, so d ln m/d ln V is 2.36."]}, "run_times": {"this_property": ["r²SCAN relaxation in a fixed cell, 5 runs (24 atoms, 250 k-points, spin-polarised): from 51 s (1 step) to 68 s (3 steps) on 16 vCPUs (AMD EPYC), summing to 5.1 min."]}}